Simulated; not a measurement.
{"formula": "Hg3O(AsO4)", "space_group": "P2_1/c", "property": "spin–orbit splittings at the band edges", "method": {"name": "r²SCAN with spin–orbit coupling", "program": "dft", "known_error": "In our tests on 11 semiconductors with no atom heavier than tellurium, r²SCAN's split-off energies were typically 5% under the measured ones (in Carrier and Wei, arXiv:cond-mat/0403409), while its gaps are usually too narrow, and its spin splittings have had only one test against measurement (Sakano et al., arXiv:1205.3005)."}, "notes": ["The bands, and so the gap, were made self-consistent with spin–orbit coupling, with no atom moved.", "The crystal has an inversion, which with time reversal keeps every level twofold, so no band's spins are split.", "Coordinates of k are in the reciprocal axes of the conventional cell.", "The remaining notes are on the crystal's structure and ground state.", "The gap in r²SCAN is typically 20 to 30% too narrow, by our tests."], "values": {"r²SCAN_gap_without_the_coupling_eV": 1.92, "r²SCAN_gap_with_the_coupling_eV": 1.88, "valence_top_at": "zone-boundary point k = (0.5, 0, 0)", "conduction_bottom_at": "near k = (0, 0.4, 0)", "valence_spin_splitting_meV": 0, "valence_spin_splitting_coefficient_α_eV_Å": 0, "conduction_spin_splitting_meV": 0, "conduction_spin_splitting_coefficient_α_eV_Å": 0}, "structure": {"cell": {"a": 7.06, "b": 9.103, "c": 10.538, "beta": 122.09}, "sites": [["Hg", "4e", 0.0415, 0.131, 0.0524], ["Hg", "4e", 0.2292, 0.0089, 0.4867], ["Hg", "4e", 0.3422, 0.1383, 0.845], ["As", "4e", 0.2985, 0.7405, 0.2907], ["O", "4e", 0.0469, 0.6781, 0.2468], ["O", "4e", 0.1433, 0.1372, 0.6157], ["O", "4e", 0.3299, 0.7313, 0.1433], ["O", "4e", 0.3454, 0.5824, 0.8553], ["O", "4e", 0.4894, 0.1315, 0.0749]], "relaxed_in": "r²SCAN", "starting_structure": "a calculated one from the Materials Project"}, "ground_state": {"method": "r²SCAN", "program": "dft", "energy_above_hull_meV_per_atom": 0, "magnetic_order": "none"}, "notes_on_the_results": {"notes": ["Without the coupling, neither edge is a threefold level that lies clear of the other bands, so no split-off energy is given."]}, "run_times": {"this_property": ["r²SCAN+SOC single point with band energies (36 atoms, 24 k-points, with a search for the band edges over many further k-points): 80 s on 16 vCPUs (Intel Xeon)."]}}